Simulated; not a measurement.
{"formula": "GaTe", "space_group": "Fm-3m", "property": "lattice thermal conductivity", "of": {"temperature_K": 600}, "method": {"name": "the phonons' Boltzmann equation with three-phonon, four-phonon and isotope scattering but none by electrons, and wave-like tunnelling between branches, on forces from r²SCAN", "program": "The DFT code, phono3py 4.13 and FourPhonon 1.3, with our own scripts for the force constants", "known_error": "In our tests near 300 K, some in PBEsol, crystals that were too anharmonic for this method or had imaginary modes came out at 0.3 to 4 times the measured value."}, "notes": ["In r²SCAN the crystal has no gap, or one of under 0.1 eV. Heat that electrons carry, which is most of a good metal's, is left out, and so is their scattering of phonons. In our test, InAs, InSb and black phosphorus, whose calculated gaps are under 0.1 eV, came within 13% of their measured conductivities. Cu, TiC and θ-TaN came within 15% of the lattice's part in published calculations that have that scattering, but W was 4 times as high. Al was about 2 to 3.5 times as high as published even without it. TiN, HfN, TaC and NbC, which were checked for their high values, were 4 to 9 times as high as published lattice parts.", "The supercells' electrons are smeared by 0.2 eV, which weakens any anomaly that comes from the Fermi surface.", "Wavevectors q are in the reciprocal axes of the conventional cell.", "The values leave out spin–orbit coupling."], "caution": "Some of these results are doubtful; see the notes after them.", "structure": {"cell": {"a": 5.859}, "sites": [["Ga", "4a", 0, 0, 0], ["Te", "4b", 0.5, 0.5, 0.5]], "relaxed_in": "r²SCAN", "starting_structure": "a calculated one from the Materials Cloud three-dimensional crystals database, as copied in the data set Massive Atomic Diversity"}, "values": {"conductivity_W_per_m_K": null}, "ground_state": {"method": "r²SCAN", "program": "dft", "energy_above_hull_meV_per_atom": 229, "magnetic_order": "none"}, "notes_on_the_results": {"notes": ["The conductivity isn't settled, since in displacements as large as thermal motion's at 600 K the cubic forces are 40.6% of the harmonic ones, and we trust force constants of the lattice at rest only up to 30%. The fitted force constants give no imaginary phonon.", "Its phonons' widths are on average 13.1% of their frequencies, where we trust this perturbation theory only up to 8%. Without four-phonon scattering, whose calculated rates are unsure once they are so high, the mean width would be 4.8%. The solution itself came to 1.15 W/(m K), as a mean over directions. That and the figures below may be far off, and count as no values. In our tests, crystals that were too anharmonic mostly came out at 0.4 to 0.9 times their measured conductivities, but CuI at 4 times. The force constants were fitted to the forces in 72 randomly displaced supercells, without the long-range forces of Born charges, which need a gap.", "The heat capacity is 1.64 MJ/(m³ K). In displacements as large as classical thermal motion's, the cubic forces are 41% of the harmonic ones. The strongest bonds set that figure, which says little of a loosely held atom. Over all the modes, most of which carry little heat, the phonons' widths are on average 13.1% of their frequencies, and would be 4.8% without four-phonon scattering. Four-phonon collisions make 39% of the scattering of those that carry the heat.", "Half of the heat is carried by phonons below 67 cm⁻¹, and nine tenths below 98, in a spectrum that reaches 155. Half is carried by free paths of over 1.9 nm, in modes that hold 11% of the heat capacity. Half is carried by phonons that are faster than 1.9 km/s, and half by those that live longer than 0.96 ps. These medians follow whichever modes still carry the heat, so more scattering can raise them.", "By frequency, in steps of 20 cm⁻¹ from zero, the shares of the heat are 11, 13, 17, 29, 22 and 5%, with 3% above 120. By branch, counted from the lowest at each wavevector, they are 31, 33, 24, 3, 4 and 5%.", "These are the 8 modes with the largest shares of the heat on this mesh of 9,261 wavevectors, each with its number of equivalent wavevectors, its frequency, speed and lifetime, and their joint share: branch 3 at q = (1/21, 1/21, 1/21), ×8, 15 cm⁻¹, 3.1 km/s, 18 ps, 2.3%; branch 1 at q = (2/21, 0, 0), ×6, 10 cm⁻¹, 1.8 km/s, 62 ps, 1.9%; branch 2 at q = (2/21, 0, 0), ×6, 10 cm⁻¹, 1.8 km/s, 62 ps, 1.9%; branch 1 at q = (2/21, 2/21, 0), ×12, 14 cm⁻¹, 1.8 km/s, 35 ps, 1.8%; branch 1 at q = (4/21, 2/21, 0), ×24, 22 cm⁻¹, 1.8 km/s, 22 ps, 1.8%; branch 1 at q = (5/21, 1/7, 1/21), ×48, 29 cm⁻¹, 1.8 km/s, 5.0 ps, 0.8%; branch 1 at q = (1/7, 1/21, 1/21), ×24, 16 cm⁻¹, 1.8 km/s, 8.2 ps, 0.7%; branch 1 at q = (2/7, 2/21, 0), ×24, 31 cm⁻¹, 1.6 km/s, 11 ps, 0.7%. The modes nearest Γ also stand for the longer waves that the mesh misses, so their shares, and those of the lowest frequencies, depend on the mesh. The four-phonon rates are sampled at random, so the lifetime and share of a mode that is scattered mostly that way can be far off.", "It would be 130% higher without four-phonon scattering, the same with one isotope of each element, and 2% lower by relaxation times, which treat every collision as resisting the flow. The rise without four-phonon scattering is more than those collisions' share suggests, partly since it rests on modes with little other scattering, which are sampled coarsely. Tunnelling between modes gives 12% of it, or 0.14 W/(m K), which is left out of the shares of the heat above. Our own correction for the longest sound waves, which phono3py's mesh samples poorly, gives 3% of the conductivity. In grains of 100 nm, whose walls scatter every phonon, it is 1.08 W/(m K), or 94% as much. Of the heat in those grains, tunnelling aside, half is carried below 69 cm⁻¹ and nine tenths below 98, and the lowest three branches carry 88%. Tunnelling isn't calculated again for the mean values without four-phonon scattering, with one isotope of each element and in grains, but is held at 0.14 W/(m K).", "By the fitted force constants, the lowest optical mode at Γ is 75 cm⁻¹, with 65% of its kinetic energy on Ga and 35% on Te; and the lowest mode of the waves that double the cell, at X, is 47 cm⁻¹, moving the atoms mostly across the wavevector, with 61% of its kinetic energy on Ga and 39% on Te.", "At 600 K its phonons are strongly damped. Heat then also shifts their frequencies, which is left out, and can change the value by a third or more.", "A separate calculation of its harmonic spectrum, by frozen waves, found no imaginary mode at its own wavevectors.", "The remaining notes are on the crystal's structure and ground state.", "The crystal lies 229 meV per atom above another structure of this formula, a measured one (COD 2107252) in space group C2/m."]}, "run_times": {"this_property": ["Drawing of randomly displaced supercells: 1 s on 4 vCPUs (AMD EPYC).", "r²SCAN single point, 76 runs: from 13 s (30 atoms, 3×3×3 k-mesh) to 96 s (32 atoms, 50 k-points) on 16 vCPUs, summing to 41 min.", "phono3py and FourPhonon, phonon Boltzmann transport with three-phonon scattering and randomly sampled four-phonon processes, after a fit of force constants to given forces (2 atoms, 9,261 three-phonon q-points): 82 s on 16 vCPUs (Intel Xeon).", "Together these used 11 vCPU-hours."]}}